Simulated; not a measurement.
{"formula": "Mg2Ta2O7", "space_group": "P-1", "property": "Seebeck coefficient against doping and temperature", "of": {"carriers": "electrons"}, "method": {"name": "Boltzmann equation at a constant relaxation time, on HSE06's bands with spin–orbit coupling, as our own script fitted them to its levels and r²SCAN's", "program": "The DFT code and BoltzTraP2 26.3.1", "known_error": "In our only tests with gaps over 1 eV in r²SCAN, on three oxides and TiCoSb, whose gaps reach 2.2 eV, it fell short of all 14 measured coefficients, typically by a third."}, "notes": ["BoltzTraP2 interpolated the bands from 388 k-points that symmetry leaves distinct, and misses further points near the edges by about 1 meV.", "Each mass is that of one parabolic band with as many electrons and the same conductivity or Seebeck coefficient.", "The values without an axis are for grains of all orientations side by side. In so low a symmetry the axes are the conductivity's principal ones, which are found anew at each doping and temperature.", "While one sign of carrier conducts, the coefficient depends on how the relaxation time changes with energy, and not on its length. The second set of values has scattering in proportion to the density of states, which in doped crystals missed measurements by more, nearly always falling short, and sometimes had the wrong sign.", "Doping only moves the Fermi level in the static crystal's bands, which is crude at 10²¹ per cm³. Phonon drag and polarons are left out, and whether the crystal can be so doped or so heated isn't calculated.", "The remaining notes are on the crystal's structure and ground state.", "In a wide-gap oxide of Ti, V, Nb, Ta, Mo or W, the gap in r²SCAN is typically 0 to 15% below the measured edge of absorption, by our tests."], "structure": {"cell": {"a": 5.26, "b": 5.095, "c": 5.429, "alpha": 102.3, "beta": 101.92, "gamma": 92.88}, "sites": [["Mg", "2i", 0.034, 0.3414, 0.252], ["Ta", "2i", 0.4194, 0.2073, 0.8087], ["O", "1f", 0.5, 0, 0.5], ["O", "2i", 0.1254, 0.3201, 0.6163], ["O", "2i", 0.2594, 0.9268, 0.9398], ["O", "2i", 0.3279, 0.4743, 0.1276]], "relaxed_in": "r²SCAN", "starting_structure": "a guess, made by putting other elements into another crystal's structure, and relaxing or resizing it with learned potentials"}, "values": {"net_doping_per_cm3": [1e+18, 1e+19, 1e+20, 1e+21], "seebeck_coefficient_microvolt_per_K": {"300 K": [-589, -392, -210, -96], "600 K": [-715, -518, -324, -152], "900 K": [-768, -569, -372, -181]}, "seebeck_coefficient_with_scattering_by_density_of_states_microvolt_per_K": {"300 K": [-510, -313, -130, -22], "600 K": [-616, -418, -225, -64], "900 K": [-682, -484, -288, -106]}, "seebeck_coefficient_by_axis_microvolt_per_K": {"best conducting": {"300 K": [-595, -399, -218, -104], "600 K": [-726, -528, -334, -161], "900 K": [-776, -578, -381, -189]}, "second": {"300 K": [-586, -389, -207, -86], "600 K": [-702, -504, -310, -134], "900 K": [-751, -553, -355, -164]}, "third": {"300 K": [-559, -362, -175, -49], "600 K": [-670, -472, -279, -121], "900 K": [-738, -540, -344, -164]}}, "conductivity_over_relaxation_time_1e18_per_ohm_m_s": {"300 K": [0.017, 0.17, 1.6, 13], "600 K": [0.013, 0.13, 1.2, 11], "900 K": [0.0095, 0.095, 0.93, 8.2]}, "conductivity_over_relaxation_time_by_axis_1e18_per_ohm_m_s": {"best conducting": {"300 K": [0.03, 0.3, 3.0, 26], "600 K": [0.025, 0.25, 2.5, 22], "900 K": [0.019, 0.19, 1.9, 17]}, "second": {"300 K": [0.015, 0.15, 1.4, 11], "600 K": [0.01, 0.1, 1.0, 8.0], "900 K": [0.0072, 0.072, 0.7, 5.9]}, "third": {"300 K": [0.0054, 0.053, 0.48, 2.2], "600 K": [0.0029, 0.029, 0.27, 1.8], "900 K": [0.0018, 0.018, 0.17, 1.4]}}, "fermi_level_above_the_conduction_band_bottom_eV": {"300 K": [-0.11, -0.05, 0.02, 0.13], "600 K": [-0.29, -0.17, -0.05, 0.1], "900 K": [-0.51, -0.33, -0.15, 0.05]}, "conductivity_mass_in_electron_masses": {"300 K": [1.7, 1.7, 1.7, 2.2], "600 K": [2.2, 2.2, 2.3, 2.7], "900 K": [3.0, 3.0, 3.0, 3.5]}, "seebeck_mass_in_electron_masses": {"300 K": [2.1, 2.1, 2.3, 3.4], "600 K": [2.8, 2.8, 2.9, 3.1], "900 K": [2.8, 2.8, 2.8, 2.7]}, "highest_power_factor_over_relaxation_time_1e10_W_per_m_K2_s": {"300 K": 12, "600 K": 24, "900 K": 27}, "doping_at_that_power_factor_per_cm3": {"300 K": 9e+20, "600 K": 9e+20, "900 K": 1e+21}, "seebeck_coefficient_at_that_power_factor_microvolt_per_K": {"300 K": -99, "600 K": -160, "900 K": -184}, "with_a_coefficient_of_at_least_100_microvolt_per_K": {"highest_power_factor_over_relaxation_time_1e10_W_per_m_K2_s": {"300 K": 12}, "doping_at_that_power_factor_per_cm3": {"300 K": 9e+20}, "seebeck_coefficient_at_that_power_factor_microvolt_per_K": {"300 K": -101}}, "gap_of_these_bands_eV": 5.57}, "ground_state": {"method": "r²SCAN", "program": "dft", "energy_above_hull_meV_per_atom": 41, "magnetic_order": "none"}, "notes_on_the_results": {"notes": ["The bands are r²SCAN's, corrected by a fit to HSE06's own levels at 55 k-points. Near the edges the fit misses a point that is left out of it by about 3 meV, on average.", "The bands have a gap of 5.57 eV, against a gap of 4.47 eV in r²SCAN with spin–orbit coupling.", "Within 0.3 eV of their bottom, the conduction bands have minima at the zone-boundary point k = (0, 0.5, −0.5) (one valley), at the zone-boundary point k = (0.5, 0, −0.5) (one valley, 0.10 eV higher) and at the zone-boundary point k = (0.5, −0.5, 0) (one valley, 0.21 eV higher). Here k is in the reciprocal axes of the conventional cell. Valleys with a barrier of under 15 meV between them count as one.", "The highest power factor is sought among the dopings of 10¹⁷ to 10²¹ per cm³ that give the coefficient the carriers' own sign, and leave the Fermi level within 0.5 eV of the gap. At 300 K its coefficient is under 100 μV/K in size, so the carriers' own conduction of heat would leave a poor thermoelectric.", "The remaining notes are on the crystal's structure and ground state.", "The crystal's relaxation began in space group P-1 with 22 atoms in the primitive cell, and ended within 0.03 Å of a smaller cell in that group."]}, "run_times": {"this_property": ["r²SCAN+SOC single point with band energies, 5 runs (11 atoms, 75 k-points): from 10 s (bands at 19 k-points) to 23 s (bands at 141 k-points) on 16 vCPUs (AMD EPYC), summing to 90 s.", "Gaussian-process model of a hybrid's correction to the bands, 3 runs: 2 to 3 s each on 4 vCPUs (AMD EPYC), summing to 7 s.", "HSE06+SOC single point with band energies, 2 runs (11 atoms, 36 k-points, light settings): 56 s (bands at 16 k-points) and 61 s (bands at 20 k-points) on 16 vCPUs (AMD EPYC).", "BoltzTraP2, band interpolation and Boltzmann transport (11 atoms, 10 bands, 388 irreducible k-points): 7 s on 4 vCPUs (AMD EPYC).", "BoltzTraP2, band interpolation and search for valleys (11 atoms, 10 bands, 388 irreducible k-points): 3 s on 4 vCPUs (AMD EPYC).", "Together these used 56 vCPU-minutes."]}}